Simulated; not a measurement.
{"formula": "AgIn2AsTe2", "space_group": "I-4m2", "property": "surface energy and band edges", "of": {"face": "(1 0 0)", "termination": "AgIn2AsTe2, with AgIn2AsTe2 at 2.21 Å beneath it as cut"}, "method": {"name": "r²SCAN+rVV10 on a slab, with HSE06 for the band edges that are marked so", "program": "dft", "known_error": "In our tests on ten faces, ionisation energies were on average 0.4 eV off in HSE06 and 0.8 in r²SCAN, and up to 1.1 and 1.7 too low (MgO), and seven faces' affinities 0.3 and 0.4 eV off on average, and up to 0.9 and 1.2; the surface energy is untested."}, "notes": ["The band edges given are the crystal's own.", "The surface stress is rough: in our test on one face of a metal, it went from 0.8 to 1.9 N/m with the mesh and the thickness.", "The cut breaks 2.3 Ag–Te (2.76 Å), 2.3 In–As (2.66 Å) and 2.3 In–Te (2.80 Å) bonds per nm², for the two new faces together.", "The slab is bare and stoichiometric. A learned potential (PET-OMat) chose its cut and starting positions, from which r²SCAN+rVV10 relaxed it, with its middle held. A reconstruction may have been missed.", "The remaining notes are on the crystal's structure and ground state.", "r²SCAN+rVV10 puts Cu's and Ag's filled d levels too high, so such a compound's gap is typically 0.6 to 1.1 eV too narrow, and can close.", "With spin–orbit coupling a gap in r²SCAN+rVV10 is usually too narrow, so it needn't be nearer the real one than the gap without."], "caution": "Some of these results are doubtful; see the notes after them.", "structure": {"cell": {"a": 4.424, "c": 19.355}, "sites": [["Ag", "2a", 0, 0, 0], ["In", "4e", 0, 0, 0.326], ["As", "2c", 0, 0.5, 0.25], ["Te", "4f", 0, 0.5, 0.585]], "relaxed_in": "r²SCAN+rVV10", "starting_structure": "a calculated one, made by putting other elements into a structure from the Materials Project or the Crystallography Open Database and relaxing it with the learned potential PET-OMat", "slab": {"atoms": 48, "thickness_A": 17.7, "surface_cell": {"a": 4.42, "b": 19.36, "gamma": 90.0}}}, "values": {"surface_energy_J_per_m2": 0.51, "ionisation_energy_eV": 4.93, "electron_affinity_eV": 4.81, "ionisation_energy_hse06_eV": 5.17, "electron_affinity_hse06_eV": 4.65, "work_function_eV": 4.38, "gap_at_face_eV": 0.0, "tensile_surface_stress_averaged_over_directions_N_per_m": 0.6, "outer_atoms_move_out_from_slab_middle_A": {"Ag": -0.58, "In": {"least": -0.67, "greatest": -0.55}, "As": 0.15, "Te": {"least": 0.26, "greatest": 0.44}}}, "ground_state": {"method": "r²SCAN+rVV10", "program": "dft", "energy_above_hull_meV_per_atom": 12, "magnetic_order": "none"}, "notes_on_the_results": {"notes": ["The face has states of its own at the Fermi level. Moments or a larger reconstruction could open a gap and lower the energy.", "In the slab's middle the Fermi level lies 0.4 eV above the crystal's gap. In a thick crystal, charge would pass between the face and the inside and bend the bands, so the ionisation energy and the affinity may be too high by about as much.", "HSE06 was run on a mesh that is coarse for a slab with no gap, so its band edges are less sure.", "The values leave out spin–orbit coupling, which takes the crystal's gap from 0.12 to 0.00 eV, and can move both band edges. If it inverts the bands, the real face may have states that cross the gap."]}, "run_times": {"this_property": ["The learned potential PET-OMat, first guess at the structure, which DFT may not use (6 atoms): 6 s on 4 vCPUs (AMD EPYC).", "The learned potential PET-OMat, screening and relaxations of candidate slabs, 3 runs (at most 128 atoms): from 46 s (1 face) to 3.4 min (13 faces) on 16 vCPUs, summing to 5.1 min.", "r²SCAN+rVV10 relaxation in a fixed cell (24 atoms, 16 k-points, cell with vacuum, 5 steps): 46 s on 4 vCPUs (AMD EPYC 9R45).", "r²SCAN+rVV10 relaxation in a fixed cell, 3 runs (cell with vacuum): from 27 s (36 atoms, 16 k-points, 2 steps) to 2.7 min (48 atoms, 18 k-points, 6 steps) on 16 vCPUs (AMD EPYC), summing to 3.7 min.", "r²SCAN+rVV10 relaxation in a fixed cell (30 atoms, 10 k-points, cell with vacuum, 6 steps): 5 s on one H100 GPU.", "r²SCAN+rVV10 single point, 4 runs: from 28 s (12 atoms, 100 k-points) to 2.7 min (24 atoms, 25 k-points, cell with vacuum) on 4 vCPUs, summing to 6.2 min.", "r²SCAN+rVV10 single point, 3 runs (cell with vacuum): from 7 s (24 atoms, 9 k-points) to 1.9 min (48 atoms, 39 k-points) on 16 vCPUs (AMD EPYC), summing to 2.9 min.", "r²SCAN+rVV10 single point with band energies, 3 runs (cell with vacuum): from 55 s (36 atoms, 25 k-points, bands at 16 k-points) to 2.6 min (48 atoms, 39 k-points, bands at 15 k-points) on 16 vCPUs (AMD EPYC), summing to 5.5 min.", "HSE06 single point with band energies, 2 runs (6 atoms, 72 k-points): 25 s (bands at 1 k-point) and 42 s (bands at 3 k-points) on 16 vCPUs (Intel Xeon).", "HSE06 single point, 2 runs: 16 s (6 atoms, 72 k-points) and 5.0 min (24 atoms, 9 k-points, cell with vacuum) on 16 vCPUs (AMD EPYC).", "r²SCAN+rVV10 single point with band energies, 2 runs (6 atoms, bands at 1 k-point): 5 s (72 k-points) and 8 s (147 k-points) on 4 vCPUs.", "r²SCAN+rVV10 relaxation in a fixed cell, 2 runs (8 k-points, cell with vacuum): 48 s (30 atoms, 7 steps) and 89 s (48 atoms, 6 steps) on 16 vCPUs (AMD EPYC).", "r²SCAN+rVV10 single point, 4 runs (cell with vacuum): from 16 s (30 atoms, 6 k-points) to 50 s (48 atoms, 15 k-points) on 16 vCPUs (AMD EPYC), summing to 1.9 min.", "r²SCAN+rVV10 single point (6 atoms, 225 k-points): 19 s on 4 vCPUs (AMD EPYC).", "HSE06 single point, 2 runs (30 atoms, cell with vacuum): 2.4 min (6 k-points) and 2.9 min (10 k-points) on 16 vCPUs (AMD EPYC).", "Together these used 9.3 vCPU-hours and 5 s of an H100.", "These runs were for 3 cuts of its faces together."]}}